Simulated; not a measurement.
{"formula": "Al3O3(PO4)", "space_group": "R3m", "property": "Seebeck coefficient against doping and temperature", "of": {"carriers": "holes"}, "method": {"name": "Boltzmann equation at a constant relaxation time, on r²SCAN's bands with spin–orbit coupling", "program": "The DFT code and BoltzTraP2 26.3.1", "known_error": "In our only tests with gaps over 1 eV in r²SCAN, on three oxides and TiCoSb, whose gaps reach 2.2 eV, it fell short of all 14 measured coefficients, typically by a third."}, "notes": ["BoltzTraP2 interpolated the bands from 155 k-points that symmetry leaves distinct, and misses further points near the edges by about 2 meV.", "Each mass is that of one parabolic band with as many holes and the same conductivity or Seebeck coefficient.", "The values without an axis are for grains of all orientations side by side.", "While one sign of carrier conducts, the coefficient depends on how the relaxation time changes with energy, and not on its length. The second set of values has scattering in proportion to the density of states, which in doped crystals missed measurements by more, nearly always falling short, and sometimes had the wrong sign.", "Doping only moves the Fermi level in the static crystal's bands, which is crude at 10²¹ per cm³. Phonon drag and polarons are left out, and whether the crystal can be so doped or so heated isn't calculated.", "The remaining notes are on the crystal's structure and ground state.", "The gap in r²SCAN is typically 20 to 30% too narrow, by our tests."], "caution": "Some of these results are doubtful; see the notes after them.", "structure": {"cell": {"a": 7.701, "c": 6.509}, "sites": [["Al", "9b", 0.1272, 0.8728, 0], ["P", "3a", 0, 0, 0.5832], ["O", "3a", 0, 0, 0.8266], ["O", "9b", 0.2063, 0.7937, 0.7723], ["O", "9b", 0.2245, 0.7755, 0.188]], "relaxed_in": "r²SCAN", "starting_structure": "a calculated one, made by putting other elements into a structure from the Materials Project or the Crystallography Open Database and relaxing it with the learned potential PET-OMat"}, "values": {"net_doping_per_cm3": [1e+18, 1e+19, 1e+20, 1e+21], "seebeck_coefficient_microvolt_per_K": {"300 K": [733, 535, 338, 155], "600 K": [816, 618, 420, 226], "900 K": [860, 662, 464, 267]}, "seebeck_coefficient_with_scattering_by_density_of_states_microvolt_per_K": {"300 K": [678, 480, 285, 110], "600 K": [763, 564, 367, 174], "900 K": [811, 612, 414, 219]}, "seebeck_coefficient_by_axis_microvolt_per_K": {"a": {"300 K": [736, 538, 341, 158], "600 K": [825, 627, 429, 236], "900 K": [874, 676, 478, 282]}, "c": {"300 K": [730, 532, 335, 151], "600 K": [802, 604, 406, 210], "900 K": [836, 638, 439, 241]}}, "conductivity_over_relaxation_time_1e18_per_ohm_m_s": {"300 K": [0.0093, 0.093, 0.93, 8.9], "600 K": [0.0076, 0.076, 0.76, 7.2], "900 K": [0.006, 0.06, 0.6, 5.8]}, "conductivity_over_relaxation_time_by_axis_1e18_per_ohm_m_s": {"a": {"300 K": [0.008, 0.08, 0.8, 7.7], "600 K": [0.0068, 0.068, 0.68, 6.6], "900 K": [0.0057, 0.057, 0.57, 5.5]}, "c": {"300 K": [0.012, 0.12, 1.2, 11], "600 K": [0.0092, 0.092, 0.92, 8.6], "900 K": [0.0067, 0.067, 0.66, 6.2]}}, "fermi_level_below_the_valence_band_top_eV": {"300 K": [-0.16, -0.1, -0.04, 0.04], "600 K": [-0.37, -0.25, -0.13, 0.0], "900 K": [-0.61, -0.44, -0.26, -0.07]}, "conductivity_mass_in_electron_masses": {"300 K": [3.0, 3.0, 3.0, 3.2], "600 K": [3.7, 3.7, 3.7, 3.9], "900 K": [4.7, 4.7, 4.7, 4.9]}, "seebeck_mass_in_electron_masses": {"300 K": [6.4, 6.4, 6.4, 6.4], "600 K": [6.1, 6.1, 6.1, 6.0], "900 K": [5.7, 5.7, 5.7, 5.6]}, "highest_power_factor_over_relaxation_time_1e10_W_per_m_K2_s": {"300 K": 21, "600 K": 37, "900 K": 41}, "doping_at_that_power_factor_per_cm3": {"300 K": 1e+21, "600 K": 1e+21, "900 K": 1e+21}, "seebeck_coefficient_at_that_power_factor_microvolt_per_K": {"300 K": 155, "600 K": 226, "900 K": 267}, "gap_of_these_bands_eV": 6.28}, "ground_state": {"method": "r²SCAN", "program": "dft", "energy_above_hull_meV_per_atom": 18, "magnetic_order": "none"}, "notes_on_the_results": {"notes": ["The bands have a gap of 6.28 eV, against a gap of 6.28 eV without spin–orbit coupling.", "Within 0.3 eV of their top, the valence bands have maxima at the zone-boundary point k = (0.5, 0, 0.5) (3 valleys), at Γ (one valley, 0.09 eV lower), at a point near k = (0, 0, 0.61) (2 valleys, in one spin–orbit branch, 0.14 eV lower) and at a point near k = (0, 0, 0.46) (2 valleys, in one spin–orbit branch, 0.18 eV lower). Here k is in the reciprocal axes of the conventional cell. Valleys with a barrier of under 15 meV between them count as one. Where the coupling parts the spins, a valley that is named for a point may lie beside it.", "The highest power factor is sought among the dopings of 10¹⁷ to 10²¹ per cm³ that give the coefficient the carriers' own sign, and leave the Fermi level within 0.5 eV of the gap. At 300, 600 and 900 K it is still rising at one of those limits."]}, "run_times": {"this_property": ["r²SCAN+SOC single point with band energies, 3 runs (11 atoms, 100 k-points): from 6 s (bands at 22 k-points) to 10 s (bands at 121 k-points) on 16 vCPUs (AMD EPYC), summing to 25 s.", "BoltzTraP2, band interpolation and Boltzmann transport (11 atoms, 14 bands, 155 irreducible k-points): 7 s on 4 vCPUs (Intel Xeon).", "BoltzTraP2, band interpolation and search for valleys (11 atoms, 14 bands, 155 irreducible k-points): 3 s on 4 vCPUs (Intel Xeon).", "Together these used 7.3 vCPU-minutes."]}}